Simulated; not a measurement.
{"material": "I-4 Ni₃P(110) on Pm-3m BaNbO₃(100)", "family": "joints between two conductors", "design": {"substrate": "BaNbO3", "film": "Ni3P", "fit": 1}, "method": "One abrupt interface between two stoichiometric slabs in vacuum, at 0 K, with the film strained to the substrate. Indices are on the axes of each space group's standard setting. Each crystal was relaxed beforehand in r²SCAN+rVV10 in VASP. The learned potential PET-MAD ranked its faces and endings, and with D3 chose the arrangement, and but for magnetic metals and some other magnets set the film's thinning and inner displacements and each slab's far face, which DFT holds as they are. r²SCAN+rVV10 in our DFT code (PAW, 480 eV, dipole correction) relaxed up to 6 Å on each side of the interface, and the same atoms of each slab alone, for up to three pairs of endings. The values are those of the pair with the highest work of separation less the cost of its two cuts, which is the potential's less what the bare slabs gain in DFT.", "check_against_measurements": {"summary": "The works were compared with published values for 30 pairs. The 6 pairs of solid elements, whose values rest on estimated surface energies, were 0.27 J/m² off (root mean square), but the 24 of a metal on a carbide, nitride or boride, mostly measured as liquid drops and then raised by 28% (the median by which the solid metals' calculated surface energies exceed their liquids' measured surface tensions), were 1.3 J/m² too high on average, and their differences hardly beat predicting none (1.15 against 1.26 J/m²). The work functions of 41 faces, nearly all of elements, were 0.31 eV off, and 0.11 eV too low on average. Works between other compounds, and the distance, are unchecked. About a fifth of the library was added after this comparison: most of its magnets, ordered alloys and semimetals, every crystal of over 24 atoms, and those with Pr, Nd or a noble gas.", "properties": {"work of separation": {"bar": "missed, with an error in a change of 1.18 J/m², against a bar of 0.45 and 1.44 for predicting no change", "least_change_taken_as_resolved": "1.45 J/m²"}, "contact potential": {"bar": "missed, with an error in a change of 0.41 eV, against a bar of 0.30 and 0.82 for predicting no change", "least_change_taken_as_resolved": "0.45 eV"}}}, "warnings": ["BaNbO₃ is taken to have no magnetic order, and so has no spin here, whether or not r²SCAN would give it a moment.", "Nothing tests how far the two crystals would react in time, or whether this interface could be grown. Other faces, endings or oxygen contents can give very different values."], "substrate": {"formula": "BaNbO3", "space_group": "Pm-3m", "lattice_lengths_A": [4.087, 4.087, 4.087], "face": "(100)", "cells_in_the_ending": 1, "outer_planes_before_relaxing": "NbO₂, BaO at 2.0 Å", "on_the_relaxed_bare_face": "each element's outermost atom lies at a depth of 0.0 Å for O, 0.1 Å for Nb and 1.9 Å for Ba", "bare_work_function_eV": 2.4}, "film": {"formula": "Ni3P", "space_group": "I-4", "lattice_lengths_A": [8.844, 8.844, 4.317], "face": "(110)", "cells_in_the_ending": 1, "outer_planes_before_relaxing": "Ni₂, NiP at 0.4 Å, P at 1.0 Å, Ni at 1.3 Å", "on_the_relaxed_bare_face": "each element's outermost atom lies at a depth of 0.0 Å for Ni and 0.1 Å for P", "note": "The lattice lengths are the unstrained crystal's, and the bare levels the strained film's.", "bare_work_function_eV": 4.89}, "fit": "3 cells of Ni₃P(110) on 5 of BaNbO₃(100), with [1-1-3] along [012], in 83.5 Å² and 171 atoms; the film is strained by +3.3% and −0.2% in the plane and −1.1% along its normal", "values": {"work_of_separation_J_per_m2": 1.85, "shortest_distance_across_A": 1.98, "contact_potential_eV": 2.5}, "standard_errors": {}, "definitions": {"work_of_separation_J_per_m2": "The energy to part the interface into two relaxed slabs, with the film still strained.", "shortest_distance_across_A": "The shortest distance between an atom of the substrate and one of the film.", "contact_potential_eV": "The film's work function less the substrate's, on the bare faces that join."}, "search": ["the learned potential PET-MAD, with D3's dispersion, relaxed 32 placings of 2 pairs of endings, and has a work of separation of 1.97 J/m² for this one", "BaNbO₃ ends, before relaxing and in one cell of its face, in NbO₂, BaO at 2.0 Å", "Ni₃P ends, before relaxing and in one cell of its face, in Ni₂, NiP at 0.4 Å, P at 1.0 Å, Ni at 1.3 Å"], "other_endings": ["in the same DFT with BaNbO₃ ending in BaO, NbO₂ at 2.0 Å, which ranks 0.19 J/m² behind: contact potential +2.63 eV and work of separation 1.65 J/m², with a bare work function of 2.26 eV for BaNbO₃ and Ni–O nearest across (its joined cell's furthest atom, of P, moved 0.39 Å)"], "bonding": "shortest distance across 1.98 Å (Ni–O, the film's atom first); contacts within 1.17 times their covalent radii and 0.7 Å of both atoms' shortest: Ni–O 6.0 per nm² at 1.98–2.08 Å, Ni–Nb 7.2 per nm² at 2.45–2.96 Å, P–Nb 2.4 per nm² at 2.49–2.56 Å", "structure": {"cell_A": [[4.087, 8.174, 0.0], [-8.174, 4.087, 0.0], [0.0, 0.0, 36.0]], "symbols": "Ba O Nb O O Ba O Nb O O Ba O Nb O O Ba O Nb O O Ba O Nb O O Ba O Nb O O Ba O Nb O O Ba O Nb O O Ba O Nb O O Ba O Nb O O Ba O Nb O O Ba O Nb O O Ba O Nb O O Ba O Nb O O Ba O Nb O O Ni Ni P Ni P Ni Ni Ni Ni Ni Ni P Ni P Ni Ni Ni Ni P Ni P Ni Ni Ni Ni Ni Ni P Ni P Ni Ni Ni Ni P Ni P Ni Ni Ni Ni Ni Ni P Ni P Ni Ni Ni Ni P Ni P Ni Ni Ni Ni Ni Ni P Ni P Ni Ni Ni Ni P Ni P Ni Ni Ni Ni Ni Ni P Ni P Ni Ni Ni Ni P Ni P Ni Ni Ni Ni Ni Ni P Ni P Ni Ni", "substrate_atoms": 75, "positions_from_the_learned_potential_A": [[-4.08, 4.09, 6.62], [-2.05, 6.13, 6.53], [-2.04, 6.13, 8.55], [-4.09, 6.13, 8.55], [-2.04, 4.08, 8.55], [-4.09, 4.08, 10.63], [-2.04, 6.13, 10.6], [-2.04, 6.13, 12.67], [-4.09, 6.13, 12.62], [-2.05, 4.09, 12.63], [-4.12, 4.09, 14.79], [-2.03, 6.14, 14.67], [-1.98, 6.13, 16.79], [-4.16, 6.16, 16.41], [-2.14, 4.12, 16.67], [-4.08, 8.17, 6.62], [-2.05, 10.21, 6.53], [-2.04, 10.22, 8.55], [-4.09, 10.22, 8.55], [-2.04, 8.17, 8.55], [-4.09, 8.17, 10.63], [-2.04, 10.22, 10.6], [-2.03, 10.22, 12.68], [-4.08, 10.22, 12.64], [-2.04, 8.18, 12.64], [-4.06, 8.15, 14.72], [-1.99, 10.23, 14.71], [-2.07, 10.22, 16.88], [-4.09, 10.15, 16.44], [-1.97, 8.18, 16.65], [-8.17, 4.09, 6.62], [-6.13, 6.13, 6.53], [-6.13, 6.13, 8.55], [-0.0, 2.04, 8.55], [-6.13, 4.08, 8.55], [4.08, 8.17, 10.63], [-6.13, 6.13, 10.6], [-6.13, 6.12, 12.67], [-0.01, 2.04, 12.62], [-6.13, 4.08, 12.62], [-8.16, 4.1, 14.75], [-6.15, 6.08, 14.63], [-6.14, 6.21, 16.81], [0.04, 2.12, 16.5], [-6.23, 4.09, 16.69], [0.01, 4.09, 6.62], [2.04, 6.13, 6.53], [2.04, 6.13, 8.55], [-0.0, 6.13, 8.55], [-6.13, 8.17, 8.55], [-0.0, 4.08, 10.63], [2.04, 6.13, 10.6], [2.04, 6.14, 12.66], [-0.0, 6.14, 12.61], [-6.13, 8.17, 12.63], [-0.01, 4.1, 14.73], [1.99, 6.16, 14.64], [2.11, 6.1, 16.74], [-0.01, 6.1, 16.58], [-6.12, 8.18, 16.48], [0.01, 8.17, 6.62], [-2.05, 2.04, 6.53], [-2.04, 2.04, 8.55], [-0.0, 10.22, 8.55], [2.04, 8.17, 8.55], [-0.0, 8.17, 10.63], [-2.04, 2.04, 10.6], [-2.05, 2.05, 12.67], [-0.0, 10.21, 12.62], [2.04, 8.18, 12.62], [0.01, 8.19, 14.78], [-2.07, 2.05, 14.67], [-2.02, 2.06, 16.78], [-0.0, 10.19, 16.78], [2.13, 8.17, 16.64], [-4.65, 3.54, 29.47], [-2.64, 9.99, 29.46], [-0.54, 9.48, 29.31], [2.92, 6.15, 29.23], [2.81, 8.38, 28.97], [-7.34, 3.82, 28.46], [-4.88, 4.77, 27.44], [-1.39, 10.5, 27.39], [-3.7, 9.71, 27.13], [2.55, 7.28, 26.99], [-7.08, 4.01, 26.08], [-0.2, 9.83, 25.75], [-4.56, 3.8, 25.17], [3.19, 8.51, 25.25], [-2.24, 10.22, 24.88], [-4.9, 10.33, 24.81], [-0.12, 9.65, 23.53], [-7.6, 3.88, 23.51], [-5.48, 3.33, 23.11], [2.19, 8.37, 23.18], [-4.92, 10.56, 22.62], [-2.73, 10.01, 22.23], [-4.2, 2.69, 21.38], [-6.11, 4.35, 21.23], [3.81, 7.78, 20.94], [-4.89, 9.33, 20.93], [-2.19, 10.14, 19.81], [-4.81, 3.7, 19.55], [0.3, 9.99, 18.81], [-4.23, 10.64, 19.19], [-6.78, 4.06, 18.58], [2.49, 8.24, 18.62], [0.8, 7.62, 29.47], [-1.28, 5.9, 29.46], [0.82, 5.39, 29.31], [-3.89, 6.15, 29.23], [-4.0, 8.38, 28.97], [-1.89, 7.9, 28.46], [0.57, 8.86, 27.44], [-0.03, 6.41, 27.39], [-2.34, 5.62, 27.13], [-4.26, 7.28, 26.99], [-1.63, 8.1, 26.08], [1.17, 5.74, 25.75], [0.89, 7.89, 25.17], [-3.62, 8.51, 25.25], [-0.88, 6.13, 24.88], [-3.54, 6.24, 24.81], [1.25, 5.57, 23.54], [-2.16, 7.96, 23.51], [-0.05, 7.43, 23.12], [-4.59, 8.36, 23.21], [-3.57, 6.42, 22.59], [-1.38, 5.9, 22.27], [1.24, 6.85, 21.43], [-0.72, 8.46, 21.24], [-2.98, 7.73, 20.97], [-3.49, 5.16, 20.82], [-0.92, 6.07, 19.89], [0.44, 7.76, 19.51], [1.73, 5.88, 19.15], [-2.95, 6.48, 19.15], [-1.6, 8.13, 18.59], [-4.27, 8.36, 18.84], [-6.02, 7.62, 29.47], [0.09, 1.81, 29.46], [-5.99, 5.39, 29.31], [-2.53, 2.06, 29.23], [-2.64, 4.29, 28.97], [-0.53, 3.82, 28.46], [1.93, 4.77, 27.44], [-6.84, 6.41, 27.39], [-0.98, 1.53, 27.13], [-2.9, 3.19, 26.99], [-0.27, 4.01, 26.08], [-5.64, 5.74, 25.75], [-5.92, 7.89, 25.17], [-2.26, 4.42, 25.25], [0.49, 2.04, 24.88], [-2.18, 2.16, 24.81], [-5.56, 5.54, 23.53], [-0.8, 3.87, 23.52], [1.32, 3.33, 23.14], [-3.26, 4.24, 23.18], [-2.21, 2.33, 22.58], [-0.03, 1.83, 22.25], [-5.53, 6.84, 21.45], [0.71, 4.4, 21.3], [-1.59, 3.63, 20.98], [1.79, 9.26, 20.78], [0.59, 1.89, 19.92], [-6.27, 7.75, 19.56], [-5.12, 5.91, 19.12], [-1.43, 2.31, 19.21], [-0.11, 4.06, 18.93], [-2.67, 4.23, 18.64]], "relaxed_positions_A": [[-4.08, 4.09, 6.62], [-2.05, 6.13, 6.53], [-2.04, 6.13, 8.55], [-4.09, 6.13, 8.55], [-2.04, 4.08, 8.55], [-4.09, 4.08, 10.63], [-2.04, 6.13, 10.6], [-2.04, 6.13, 12.66], [-4.09, 6.12, 12.61], [-2.05, 4.08, 12.62], [-4.11, 4.07, 14.77], [-2.04, 6.13, 14.66], [-2.02, 6.1, 16.78], [-4.14, 6.13, 16.42], [-2.16, 4.1, 16.66], [-4.08, 8.17, 6.62], [-2.05, 10.21, 6.53], [-2.04, 10.22, 8.55], [-4.09, 10.22, 8.55], [-2.04, 8.17, 8.55], [-4.09, 8.17, 10.63], [-2.04, 10.22, 10.6], [-2.04, 10.21, 12.67], [-4.08, 10.21, 12.63], [-2.04, 8.17, 12.63], [-4.06, 8.14, 14.7], [-1.99, 10.22, 14.71], [-2.11, 10.2, 16.86], [-4.08, 10.11, 16.51], [-1.95, 8.17, 16.64], [-8.17, 4.09, 6.62], [-6.13, 6.13, 6.53], [-6.13, 6.13, 8.55], [-0.0, 2.04, 8.55], [-6.13, 4.08, 8.55], [4.08, 8.17, 10.63], [-6.13, 6.13, 10.6], [-6.13, 6.12, 12.66], [-0.0, 2.04, 12.61], [-6.13, 4.07, 12.61], [-8.17, 4.07, 14.73], [-6.14, 6.06, 14.63], [-6.15, 6.16, 16.76], [0.03, 2.09, 16.5], [-6.24, 4.07, 16.69], [0.01, 4.09, 6.62], [2.04, 6.13, 6.53], [2.04, 6.13, 8.55], [-0.0, 6.13, 8.55], [-6.13, 8.17, 8.55], [-0.0, 4.08, 10.63], [2.04, 6.13, 10.6], [2.04, 6.13, 12.65], [-0.0, 6.13, 12.61], [-6.13, 8.17, 12.63], [-0.02, 4.08, 14.7], [2.01, 6.15, 14.64], [2.03, 6.04, 16.73], [0.02, 6.09, 16.57], [-6.14, 8.16, 16.48], [0.01, 8.17, 6.62], [-2.05, 2.04, 6.53], [-2.04, 2.04, 8.55], [-0.0, 10.22, 8.55], [2.04, 8.17, 8.55], [-0.0, 8.17, 10.63], [-2.04, 2.04, 10.6], [-2.05, 2.04, 12.65], [0.0, 10.21, 12.62], [2.04, 8.17, 12.62], [0.01, 8.18, 14.76], [-2.06, 2.06, 14.66], [-2.03, 2.01, 16.78], [-0.01, 10.18, 16.79], [2.12, 8.15, 16.64], [-4.66, 3.56, 29.48], [-2.65, 10.01, 29.48], [-0.55, 9.5, 29.33], [2.91, 6.17, 29.25], [2.8, 8.4, 28.98], [-7.35, 3.84, 28.48], [-4.89, 4.79, 27.46], [-1.4, 10.52, 27.41], [-3.71, 9.73, 27.14], [2.54, 7.3, 27.01], [-7.09, 4.03, 26.1], [-0.21, 9.85, 25.76], [-4.57, 3.82, 25.19], [3.18, 8.53, 25.26], [-2.25, 10.24, 24.89], [-4.91, 10.35, 24.82], [-0.12, 9.68, 23.53], [-7.6, 3.9, 23.52], [-5.48, 3.36, 23.11], [2.19, 8.39, 23.18], [-4.91, 10.56, 22.64], [-2.71, 10.02, 22.23], [-4.2, 2.72, 21.37], [-6.11, 4.37, 21.22], [3.79, 7.81, 20.99], [-4.88, 9.34, 20.95], [-2.17, 10.15, 19.82], [-4.8, 3.72, 19.53], [0.29, 9.99, 18.8], [-4.22, 10.68, 19.23], [-6.78, 4.06, 18.6], [2.5, 8.25, 18.62], [0.79, 7.65, 29.48], [-1.29, 5.92, 29.48], [0.81, 5.41, 29.33], [-3.9, 6.17, 29.25], [-4.01, 8.4, 28.98], [-1.9, 7.93, 28.48], [0.56, 8.88, 27.46], [-0.04, 6.43, 27.41], [-2.35, 5.64, 27.14], [-4.27, 7.3, 27.01], [-1.64, 8.12, 26.1], [1.16, 5.76, 25.76], [0.88, 7.91, 25.19], [-3.63, 8.53, 25.26], [-0.89, 6.15, 24.89], [-3.55, 6.27, 24.82], [1.24, 5.59, 23.55], [-2.16, 7.98, 23.51], [-0.04, 7.46, 23.12], [-4.59, 8.36, 23.22], [-3.55, 6.43, 22.59], [-1.36, 5.91, 22.28], [1.24, 6.88, 21.43], [-0.71, 8.48, 21.24], [-2.97, 7.75, 20.96], [-3.47, 5.19, 20.8], [-0.95, 6.11, 19.9], [0.46, 7.76, 19.5], [1.76, 5.9, 19.16], [-2.99, 6.53, 19.11], [-1.57, 8.14, 18.6], [-4.28, 8.43, 18.85], [-6.03, 7.65, 29.48], [0.08, 1.83, 29.48], [-6.0, 5.41, 29.33], [-2.54, 2.08, 29.25], [-2.65, 4.31, 28.98], [-0.54, 3.84, 28.48], [1.92, 4.79, 27.46], [-6.85, 6.43, 27.41], [-0.99, 1.56, 27.14], [-2.91, 3.21, 27.01], [-0.28, 4.03, 26.1], [-5.65, 5.76, 25.76], [-5.93, 7.91, 25.19], [-2.27, 4.45, 25.26], [0.48, 2.06, 24.89], [-2.19, 2.18, 24.82], [-5.57, 5.57, 23.54], [-0.8, 3.89, 23.53], [1.33, 3.37, 23.15], [-3.26, 4.26, 23.17], [-2.2, 2.34, 22.58], [-0.0, 1.85, 22.26], [-5.54, 6.86, 21.46], [0.7, 4.43, 21.32], [-1.6, 3.64, 20.97], [1.81, 9.3, 20.75], [0.6, 1.9, 19.91], [-6.27, 7.78, 19.57], [-5.14, 5.94, 19.11], [-1.41, 2.34, 19.17], [-0.12, 4.13, 19.0], [-2.73, 4.24, 18.66]], "largest_force_eV_per_A": 0.06}, "run_times": ["structure search with the learned potential PET-MAD and D3 (171 atoms): 334 s on 16 vCPUs (Intel Xeon).", "r²SCAN+rVV10 relaxation of a slab in our DFT code, 3 runs (75 to 171 atoms): 205 to 2,448 s each on 16 vCPUs (Intel Xeon).", "r²SCAN+rVV10 single point of a slab in our DFT code, 3 runs (75 to 171 atoms): 312 to 4,081 s each on 16 vCPUs (Intel Xeon).", "r²SCAN+rVV10 relaxation of a slab in our DFT code, 2 runs (96 to 171 atoms): 117 to 459 s each on 16 vCPUs (Intel Xeon).", "r²SCAN+rVV10 single point of a slab in our DFT code, 2 runs (96 to 171 atoms): 659 to 834 s each on 16 vCPUs (Intel Xeon)."]}